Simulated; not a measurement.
{"material": "amorphous La₃₉Ti₃₇Si₂₄ oxide", "family": "optical oxide films and glasses", "design": {"base": "La", "second": "Si", "second_percent": 24, "third": "Ti", "third_percent": 37, "fourth": null, "fourth_percent": 0}, "nominal_atomic_percent": {"La": 13.9, "O": 64.35, "Si": 8.56, "Ti": 13.19}, "method": "One cell of this glass, which learned potentials quenched from the melt and DFT then relaxed. One cell's values scatter about the glass's. Springs kept the hot anions from pairing. So fast a quench leaves more disorder than a real glass has, and the composition may really crystallise or unmix. VASP then calculated the cells in r²SCAN+rVV10 at one k-point, without spin. A cell counts as relaxed if no force is over 0.15 eV/Å. A learned potential proposes how the ions follow a strain or a field, and directions in which it slides are pinned. That can leave one cell's modulus a fifth too high. The moduli are Voigt's averages, an upper bound. Neighbours are counted within 1.32 times the cation's usual distance to its three nearest anions, and their means are over the cations. The mean bond length averages each kind of bond's median. The formation energy is from the elements' crystals and molecules, whose runs had their own cutoff and k-meshes, with no correction. The electrons' responses are plain r²SCAN's. The spectrum is of independent electrons on a finer mesh, with the empty bands raised by HSE06's shift. Tauc's line is fitted where α is 30,000 to 200,000 per cm, and no gap is given where it ends well below the cells' lowest transitions. The index is at 633 nm, from ε∞ in a finite field, with that spectrum's dispersion.", "check_against_measurements": {"summary": "Against measurements on dense films and bulk glasses of oxides and oxynitrides, this method's mean error, and its root-mean-square error in a change, were: density 1% low and 5% (45 cases); Young's modulus 18% low and 21% (29 cases); index 1% high and 3% (34 cases); dielectric constant κ 3% low and 37% (76 cases); Tauc gap 13% low and 23% (31 cases, and 1 with no value). Over amorphous materials of all sorts, they were 1% high and 2% for 50 bond lengths, and 1% high and 13% for 53 coordination numbers. No formation energy or thermal conductivity was compared.", "properties": {"density": {"bar": "met", "least_change_taken_as_resolved": "12%"}, "Young's modulus": {"bar": "missed, with an error in a change of 21% (23% among films), against a bar of 11% and 64% for predicting no change", "least_change_taken_as_resolved": "26%"}, "refractive index": {"bar": "missed, with an error in a change of 4.1% among films, against a bar of 3.5% and 19% for predicting no change", "least_change_taken_as_resolved": "7%"}, "dielectric constant κ": {"bar": "missed, with an error in a change of 37% (45% among films), against a bar of 15% and 90% for predicting no change", "least_change_taken_as_resolved": "57%"}, "Tauc gap": {"bar": "missed, with an error in a change of 23%, against a bar of 9% and 39% for predicting no change", "least_change_taken_as_resolved": "26%"}, "mean bond length": {"bar": "missed, with an error in a change of 2.7% among films, against a bar of 2% and 22% for predicting no change", "least_change_taken_as_resolved": "4%"}, "mean coordination number": {"bar": "missed, with an error in a change of 13% (15% among films), against a bar of 10% and 69% for predicting no change", "least_change_taken_as_resolved": "17%"}}}, "known_limit": "In the comparison with measurements, five of nine films with much La or Zr had a calculated κ of 1.6 to 1.8 times the measured one, though two of LaLuO₃ had a third too little. So a rise in κ that comes from adding either may not be real.", "atoms_in_the_cell": {"La": 14, "O": 65, "Si": 9, "Ti": 13}, "density_g_per_cm3": 4.5, "youngs_modulus_gpa": 95.894, "mean_coordination": 5.694, "mean_bond_length_angstrom": 2.148, "formation_energy_ev_per_atom": -3.474, "bulk_modulus_gpa": 75.589, "shear_modulus_gpa": 37.21, "failures": [], "structure_from_the_learned_potential": {"cubic_cell_side_angstrom": 11.225, "positions_angstrom": {"La": [[3.126, 1.749, 5.772], [6.95, 7.261, 11.189], [9.226, 4.055, 6.838], [10.675, 8.144, 0.63], [5.116, 10.373, 2.741], [8.258, 11.113, 5.613], [8.378, 2.41, 11.192], [6.541, 7.159, 6.63], [4.464, 9.994, 9.702], [5.116, 3.569, 2.004], [3.171, 7.026, 1.995], [1.164, 3.43, 0.397], [0.307, 0.945, 3.499], [9.201, 4.885, 2.942]], "O": [[1.733, 6.071, 0.274], [10.709, 7.184, 2.826], [1.38, 0.895, 1.408], [0.211, 2.897, 7.482], [2.635, 5.612, 8.797], [3.887, 10.55, 0.777], [1.014, 9.732, 4.143], [3.908, 7.565, 10.83], [6.89, 1.525, 4.739], [3.212, 11.155, 4.2], [1.617, 5.465, 4.36], [8.63, 0.557, 1.395], [9.297, 6.656, 10.53], [0.826, 0.795, 5.974], [10.127, 9.907, 2.606], [0.233, 3.772, 2.609], [2.711, 8.552, 8.503], [9.406, 8.974, 5.102], [2.233, 10.628, 9.964], [2.751, 3.934, 6.854], [3.814, 6.877, 6.694], [10.377, 4.931, 4.946], [8.953, 0.237, 9.703], [6.377, 2.387, 9.938], [5.139, 5.85, 2.765], [5.166, 2.08, 6.651], [6.431, 7.624, 4.423], [0.142, 0.402, 8.506], [8.424, 9.093, 0.896], [9.866, 4.358, 0.482], [3.451, 8.648, 3.65], [10.704, 1.829, 10.694], [4.822, 3.215, 4.3], [0.104, 7.426, 5.419], [5.946, 1.263, 2.181], [7.735, 4.169, 4.955], [6.891, 0.14, 7.843], [6.495, 6.217, 8.894], [0.783, 7.945, 9.913], [4.76, 4.053, 8.861], [6.576, 4.772, 11.147], [6.759, 9.348, 9.915], [9.534, 1.39, 6.844], [11.106, 9.07, 7.663], [3.671, 2.759, 0.28], [7.641, 6.519, 2.247], [2.126, 3.002, 9.385], [7.796, 3.112, 2.203], [8.658, 4.313, 9.371], [5.046, 8.997, 7.45], [1.587, 9.03, 1.313], [5.647, 8.164, 1.887], [11.214, 4.834, 9.551], [4.375, 1.075, 8.934], [7.538, 10.455, 3.197], [11.069, 10.255, 10.582], [8.402, 9.156, 7.499], [1.871, 2.743, 4.193], [8.978, 6.587, 6.938], [5.502, 4.941, 6.394], [0.575, 5.491, 6.966], [2.747, 9.353, 6.097], [9.346, 1.195, 3.932], [2.731, 4.437, 2.26], [7.162, 3.219, 7.586]], "Si": [[1.632, 4.114, 3.396], [3.577, 8.411, 7.113], [11.113, 1.328, 7.151], [0.407, 5.821, 5.397], [8.63, 10.258, 1.982], [9.762, 5.133, 10.278], [6.255, 7.031, 2.946], [2.596, 9.683, 4.516], [10.559, 0.437, 9.946]], "Ti": [[10.771, 8.601, 3.884], [7.614, 1.46, 2.998], [3.873, 2.64, 9.771], [7.864, 10.215, 8.86], [9.89, 8.09, 6.689], [2.407, 6.917, 10.069], [6.175, 3.305, 5.458], [6.621, 4.501, 9.384], [0.996, 9.482, 9.025], [3.984, 5.085, 7.376], [1.256, 4.306, 8.224], [6.128, 1.793, 8.172], [2.062, 10.629, 0.626]]}}, "structure_relaxed_by_dft": {"cubic_cell_side_angstrom": 11.251, "positions_angstrom": {"La": [[3.137, 1.786, 5.754], [6.971, 7.286, 11.213], [9.251, 4.073, 6.857], [10.699, 8.178, 0.639], [5.128, 10.398, 2.74], [8.279, 11.136, 5.617], [8.428, 2.41, 11.23], [6.549, 7.17, 6.651], [4.462, 10.001, 9.72], [5.128, 3.578, 2.018], [3.204, 7.031, 1.985], [1.158, 3.467, 0.394], [0.311, 0.925, 3.501], [9.222, 4.903, 2.948]], "O": [[1.744, 6.075, 0.281], [10.714, 7.213, 2.824], [1.407, 0.888, 1.429], [0.2, 2.922, 7.496], [2.664, 5.601, 8.844], [3.908, 10.553, 0.778], [1.012, 9.768, 4.14], [3.919, 7.587, 10.846], [6.905, 1.525, 4.77], [3.249, 11.162, 4.241], [1.612, 5.488, 4.372], [8.618, 0.55, 1.408], [9.321, 6.678, 10.561], [0.853, 0.816, 5.989], [10.148, 9.937, 2.621], [0.23, 3.819, 2.6], [2.714, 8.567, 8.52], [9.427, 9.013, 5.114], [2.238, 10.64, 9.995], [2.755, 3.946, 6.879], [3.811, 6.87, 6.725], [10.396, 4.961, 4.963], [8.974, 0.243, 9.705], [6.495, 2.407, 9.932], [5.157, 5.869, 2.765], [5.151, 2.099, 6.687], [6.451, 7.638, 4.443], [0.152, 0.421, 8.523], [8.443, 9.111, 0.899], [9.882, 4.373, 0.485], [3.433, 8.663, 3.625], [10.74, 1.818, 10.738], [4.863, 3.238, 4.321], [0.096, 7.458, 5.431], [5.944, 1.281, 2.215], [7.749, 4.186, 4.963], [6.909, 0.147, 7.838], [6.495, 6.222, 8.919], [0.792, 7.941, 9.947], [4.79, 4.013, 8.874], [6.568, 4.796, 11.187], [6.761, 9.385, 9.923], [9.566, 1.374, 6.843], [11.121, 9.07, 7.705], [3.679, 2.816, 0.263], [7.66, 6.524, 2.252], [2.103, 2.993, 9.397], [7.813, 3.113, 2.214], [8.671, 4.336, 9.395], [5.045, 9.013, 7.441], [1.587, 9.051, 1.304], [5.675, 8.188, 1.892], [11.242, 4.857, 9.577], [4.429, 1.075, 9.009], [7.545, 10.46, 3.213], [11.086, 10.265, 10.587], [8.412, 9.188, 7.499], [1.86, 2.754, 4.182], [8.983, 6.609, 6.939], [5.519, 4.955, 6.43], [0.592, 5.524, 6.99], [2.721, 9.317, 6.094], [9.363, 1.188, 3.927], [2.746, 4.457, 2.271], [7.191, 3.211, 7.55]], "Si": [[1.63, 4.14, 3.399], [3.573, 8.412, 7.125], [11.147, 1.341, 7.163], [0.406, 5.85, 5.418], [8.646, 10.275, 1.996], [9.786, 5.151, 10.303], [6.279, 7.05, 2.957], [2.596, 9.693, 4.522], [10.586, 0.433, 9.96]], "Ti": [[10.793, 8.621, 3.903], [7.631, 1.474, 3.023], [3.845, 2.647, 9.78], [7.874, 10.251, 8.864], [9.897, 8.12, 6.708], [2.414, 6.922, 10.1], [6.207, 3.316, 5.5], [6.638, 4.507, 9.435], [1.0, 9.475, 9.055], [3.997, 5.09, 7.411], [1.254, 4.32, 8.24], [6.152, 1.805, 8.187], [2.081, 10.649, 0.63]]}}, "run_times": ["melt and quench on the learned potential PET-MAD-S 1.6 (with VASP's single points, to correct its pressure), 6 runs (98 to 101 atoms): 5,763 to 11,976 s each on 4 vCPUs (AMD EPYC).", "r²SCAN+rVV10 relaxation in VASP, 6 runs (98 to 101 atoms): 455 to 1,362 s each on 16 vCPUs (AMD EPYC, Intel Xeon).", "r²SCAN response to a field in VASP, 4 runs (98 to 101 atoms): 2,800 to 3,387 s each on 16 vCPUs (AMD EPYC).", "r²SCAN+rVV10 force constants in VASP, 4 runs (98 to 101 atoms): 833 to 1,207 s each on 16 vCPUs (AMD EPYC).", "r²SCAN+rVV10 elastic constants in VASP, 6 runs (98 to 101 atoms): 1,222 to 4,411 s each on 16 vCPUs (AMD EPYC, Intel Xeon).", "HSE06 levels in VASP, 4 runs (98 to 101 atoms): 234 to 577 s each on 16 vCPUs (AMD EPYC).", "r²SCAN optical spectrum in VASP, 4 runs (98 to 101 atoms): 669 to 1,714 s each on 16 vCPUs (AMD EPYC, Intel Xeon)."]}